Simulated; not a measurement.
{"formula": "Y5Ir4Zn", "space_group": "P4/mmm", "property": "altermagnetism and spin splitting", "method": {"name": "r²SCAN", "program": "dft", "known_error": "Its classing of a given order agreed with a second analysis for all 137 antiferromagnets in our tests, so it is as sure as the calculated order and structure."}, "notes": ["The values leave out spin–orbit coupling."], "caution": "The crystal's structure or ground state is in some doubt; see the notes after the results.", "structure": {"cell": {"a": 3.437, "c": 17.317}, "sites": [["Y", "1a", 0, 0, 0], ["Y", "2g", 0, 0, 0.1959], ["Y", "2g", 0, 0, 0.3913], ["Ir", "2h", 0.5, 0.5, 0.0987], ["Ir", "2h", 0.5, 0.5, 0.2968], ["Zn", "1d", 0.5, 0.5, 0.5]], "relaxed_in": "r²SCAN", "starting_structure": "a calculated one from the Alexandria database"}, "values": {"is_altermagnet": false, "largest_spin_moment_within_a_sphere_μB": 0.23}, "ground_state": {"method": "r²SCAN", "program": "dft", "energy_above_hull_meV_per_atom": 54, "magnetic_order": "antiferromagnetic", "kind_of_order_is_decided_in_this_method": false}, "notes_on_the_results": {"notes": ["In the calculated order, spins are opposed in all of the Ir1–Ir1 pairs at 3.42 Å and in all of the Ir1–Ir2 pairs at 3.43 Å. An element's sites are numbered as they come in the structure. The real crystal's pattern can be another.", "It isn't an altermagnet, since an inversion takes one spin's atoms to the other's, which makes the two spins' bands the same at every k-point. None of the orders that were searched is one.", "The remaining notes are on the crystal's structure and ground state.", "The magnetic order is undecided, since the lowest states are too close to rank with confidence. DFT often gives a metal weak moments that the real one lacks, so this one's may not be real."]}}